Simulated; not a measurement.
{"formula": "W2MoTe2Se4", "space_group": "P3m1", "property": "infrared spectrum", "method": {"name": "r²SCAN+rVV10, from the harmonic vibrations at Γ and the Born charges, with the response to a field in r²SCAN", "program": "dft", "known_error": "In our tests of r²SCAN on 200 measured infrared and Raman lines of 41 crystals, half of the frequencies were within 1.6% and nine in ten within 7%, soft ones worst, but no intensity was compared with a measurement."}, "notes": ["By symmetry, the optical modes are 8A1 + 8E, seen in both Raman and infrared spectra.", "Only a few kinds of bond are examined in naming a mode's motion, so it may also stretch others.", "The lines are at their harmonic, transverse frequencies. Stability away from Γ wasn't calculated. Intensities are areas, averaged over directions and for a mole of the formula as it's written. A relative one has the largest as 100. Brackets give the direction of the field that is absorbed. Only the main shares of the kinetic energy are given.", "The values leave out spin–orbit coupling.", "The remaining notes are on the crystal's structure and ground state.", "Without spin–orbit coupling, a narrow gap in r²SCAN+rVV10 of a compound of Sb, Te, Hg or Tl can be too wide as well as too narrow."], "caution": "Some of these results are doubtful; see the notes after them.", "structure": {"cell": {"a": 3.372, "c": 20.933}, "sites": [["W", "1a", 0, 0, 0], ["W", "1b", "1/3", "2/3", 0.311], ["Mo", "1a", 0, 0, 0.6403], ["Te", "1b", "1/3", "2/3", 0.5514], ["Te", "1b", "1/3", "2/3", 0.7292], ["Se", "1a", 0, 0, 0.2327], ["Se", "1a", 0, 0, 0.3894], ["Se", "1b", "1/3", "2/3", 0.0784], ["Se", "1b", "1/3", "2/3", 0.9216]], "relaxed_in": "r²SCAN+rVV10", "starting_structure": "a calculated one from the Alexandria database"}, "values": {"infrared_active_lines": 16, "strongest_line_cm-1": 242, "its_intensity_km_per_mol": 333, "total_intensity_km_per_mol": 355, "highest_polar_longitudinal_frequency_cm-1": 303, "lines": [{"frequency_cm-1": 5, "symmetry": "E (⊥ c)", "relative_intensity": 0, "raman_active": true, "kinetic_energy": "Te 35%, W 28%, Se 24%"}, {"frequency_cm-1": 19, "symmetry": "E (⊥ c)", "relative_intensity": 0, "raman_active": true, "kinetic_energy": "W 44%, Se 37%"}, {"frequency_cm-1": 28, "symmetry": "A1 (∥ c)", "relative_intensity": 0, "raman_active": true, "kinetic_energy": "Te 39%, W 25%, Se 21%"}, {"frequency_cm-1": 32, "symmetry": "A1 (∥ c)", "relative_intensity": 0, "raman_active": true, "kinetic_energy": "W 48%, Se 40%"}, {"frequency_cm-1": 120, "symmetry": "E (⊥ c)", "relative_intensity": 0, "raman_active": true, "kinetic_energy": "Te 100%"}, {"frequency_cm-1": 171, "symmetry": "E (⊥ c)", "relative_intensity": 0, "raman_active": true, "kinetic_energy": "Se 100%", "motion": "stretches W–Se"}, {"frequency_cm-1": 172, "symmetry": "E (⊥ c)", "relative_intensity": 0, "raman_active": true, "kinetic_energy": "Se 100%", "motion": "stretches W–Se"}, {"frequency_cm-1": 177, "symmetry": "A1 (∥ c)", "relative_intensity": 0, "raman_active": true, "kinetic_energy": "Te 100%", "motion": "stretches Mo–Te"}, {"frequency_cm-1": 242, "symmetry": "E (⊥ c)", "relative_intensity": 2, "raman_active": true, "kinetic_energy": "Se 53%, W 45%", "motion": "stretches W–Se"}, {"frequency_cm-1": 242, "symmetry": "E (⊥ c)", "relative_intensity": 0, "raman_active": true, "kinetic_energy": "Se 50%, W 43%", "motion": "stretches W–Se"}, {"frequency_cm-1": 242, "symmetry": "E (⊥ c)", "relative_intensity": 100, "raman_active": true, "kinetic_energy": "Mo 67%, Te 25%", "motion": "stretches Mo–Te"}, {"frequency_cm-1": 250, "symmetry": "A1 (∥ c)", "relative_intensity": 0, "raman_active": true, "kinetic_energy": "Se 100%", "motion": "stretches W–Se"}, {"frequency_cm-1": 252, "symmetry": "A1 (∥ c)", "relative_intensity": 0, "raman_active": true, "kinetic_energy": "Se 100%", "motion": "stretches W–Se"}, {"frequency_cm-1": 297, "symmetry": "A1 (∥ c)", "relative_intensity": 3, "raman_active": true, "kinetic_energy": "Mo 71%, Te 27%", "motion": "stretches Mo–Te"}, {"frequency_cm-1": 301, "symmetry": "A1 (∥ c)", "relative_intensity": 2, "raman_active": true, "kinetic_energy": "Se 53%, W 45%", "motion": "stretches W–Se"}, {"frequency_cm-1": 303, "symmetry": "A1 (∥ c)", "relative_intensity": 0, "raman_active": true, "kinetic_energy": "Se 55%, W 45%", "motion": "stretches W–Se"}]}, "ground_state": {"method": "r²SCAN+rVV10", "program": "dft", "energy_above_hull_meV_per_atom": 40, "magnetic_order": "none"}, "notes_on_the_results": {"notes": ["The Born charges, as means over directions and each element's atoms, are −0.86 for W, −2.41 for Mo, 1.20 for Te and 0.44 for Se. A line's dipole needn't follow from the mean Born charges, since their principal values run from −3.24 to −0.75 for Mo and from 0.35 to 1.62 for Te.", "The lowest vibration at Γ, at 5 cm⁻¹, is too near zero to tell whether the crystal would distort.", "In this method a strain lowers the structure's energy, so it is mechanically unstable, and these values are for it undistorted."]}, "run_times": {"this_property": ["r²SCAN+rVV10 finite-difference Γ-point phonons with their ground state (9 atoms, 144 k-points): 3.5 min on 16 vCPUs (Intel Xeon).", "r²SCAN DFPT permittivity and Born charges with their ground state (9 atoms, 144 k-points, further k-points of its own for the field's response): 78 s on 16 vCPUs (Intel Xeon).", "Together these used 76 vCPU-minutes."]}}